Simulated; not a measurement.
{"formula": "C15H14Br2N2O3", "space_group": "P-1", "property": "electric field gradients and quadrupole couplings", "method": {"name": "r²SCAN+rVV10", "program": "dft", "known_error": "In our tests on 74 crystals, 83 quadrupole couplings of various elements lay typically 10% from the measured ones, and within 25% four times in five, though small ones can be far off."}, "notes": ["The gradients are for atoms at rest. Vzz is the tensor's principal value of largest size. A coupling is the size of eQVzz/h, for the isotope's tabulated quadrupole moment Q (Stone, IAEA, INDC(NDS)-0833, 2021). A site's number counts its element's sites in the structure's order.", "Our tests had no ²H, and no ¹⁴N in a molecule. Where water or a CH₃, NH₃ or NH₄ group turns, a measured coupling is an average, and can be far smaller.", "The remaining notes are on the crystal's structure and ground state.", "In a crystal of molecules, the gap in r²SCAN+rVV10 was typically 35 to 45% narrower than by G₀W₀ in our tests."], "caution": "Some of these results are doubtful; see the notes after them.", "values": {"sites": {"C1": {"Vzz_1e21_V_per_m2": 3.99, "asymmetry": 0.11}, "C2": {"Vzz_1e21_V_per_m2": 3.44, "asymmetry": 0.12}, "C3": {"Vzz_1e21_V_per_m2": 2.78, "asymmetry": 0.27}, "C4": {"Vzz_1e21_V_per_m2": 2.94, "asymmetry": 0.22}, "C5": {"Vzz_1e21_V_per_m2": 2.25, "asymmetry": 0.19}, "C6": {"Vzz_1e21_V_per_m2": 3.16, "asymmetry": 0.69}, "C7": {"Vzz_1e21_V_per_m2": 1.97, "asymmetry": 0.72}, "C8": {"Vzz_1e21_V_per_m2": 2.57, "asymmetry": 0.44}, "C9": {"Vzz_1e21_V_per_m2": -3.65, "asymmetry": 0.46}, "C10": {"Vzz_1e21_V_per_m2": 3.29, "asymmetry": 0.73}, "C11": {"Vzz_1e21_V_per_m2": 1.47, "asymmetry": 0.79}, "C12": {"Vzz_1e21_V_per_m2": -2.76, "asymmetry": 0.12}, "C13": {"Vzz_1e21_V_per_m2": 2.76, "asymmetry": 0.25}, "C14": {"Vzz_1e21_V_per_m2": 2.45, "asymmetry": 0.23}, "C15": {"Vzz_1e21_V_per_m2": 3.2, "asymmetry": 0.09}, "H1": {"Vzz_1e21_V_per_m2": 2.74, "asymmetry": 0.08, "isotope": "2H", "quadrupole_coupling_size_MHz": 0.189, "highest_NQR_line_MHz": 0.145}, "H2": {"Vzz_1e21_V_per_m2": 3.68, "asymmetry": 0.12, "isotope": "2H", "quadrupole_coupling_size_MHz": 0.255, "highest_NQR_line_MHz": 0.199}, "H3": {"Vzz_1e21_V_per_m2": 2.75, "asymmetry": 0.08, "isotope": "2H", "quadrupole_coupling_size_MHz": 0.19, "highest_NQR_line_MHz": 0.146}, "H4": {"Vzz_1e21_V_per_m2": 2.78, "asymmetry": 0.04, "isotope": "2H", "quadrupole_coupling_size_MHz": 0.192, "highest_NQR_line_MHz": 0.146}, "H5": {"Vzz_1e21_V_per_m2": 2.82, "asymmetry": 0.07, "isotope": "2H", "quadrupole_coupling_size_MHz": 0.195, "highest_NQR_line_MHz": 0.149}, "H6": {"Vzz_1e21_V_per_m2": 2.86, "asymmetry": 0.08, "isotope": "2H", "quadrupole_coupling_size_MHz": 0.198, "highest_NQR_line_MHz": 0.152}, "H7": {"Vzz_1e21_V_per_m2": 2.68, "asymmetry": 0.08, "isotope": "2H", "quadrupole_coupling_size_MHz": 0.185, "highest_NQR_line_MHz": 0.143}, "H8": {"Vzz_1e21_V_per_m2": 2.93, "asymmetry": 0.07, "isotope": "2H", "quadrupole_coupling_size_MHz": 0.202, "highest_NQR_line_MHz": 0.156}, "H9": {"Vzz_1e21_V_per_m2": 2.69, "asymmetry": 0.08, "isotope": "2H", "quadrupole_coupling_size_MHz": 0.186, "highest_NQR_line_MHz": 0.143}, "H10": {"Vzz_1e21_V_per_m2": 2.44, "asymmetry": 0.22, "isotope": "2H", "quadrupole_coupling_size_MHz": 0.168, "highest_NQR_line_MHz": 0.135}, "H11": {"Vzz_1e21_V_per_m2": 2.91, "asymmetry": 0.07, "isotope": "2H", "quadrupole_coupling_size_MHz": 0.201, "highest_NQR_line_MHz": 0.155}, "H12": {"Vzz_1e21_V_per_m2": 2.73, "asymmetry": 0.09, "isotope": "2H", "quadrupole_coupling_size_MHz": 0.189, "highest_NQR_line_MHz": 0.146}, "H13": {"Vzz_1e21_V_per_m2": 2.78, "asymmetry": 0.23, "isotope": "2H", "quadrupole_coupling_size_MHz": 0.192, "highest_NQR_line_MHz": 0.156}, "H14": {"Vzz_1e21_V_per_m2": 2.88, "asymmetry": 0.07, "isotope": "2H", "quadrupole_coupling_size_MHz": 0.199, "highest_NQR_line_MHz": 0.153}, "O1": {"Vzz_1e21_V_per_m2": -17.0, "asymmetry": 0.87, "isotope": "17O", "quadrupole_coupling_size_MHz": 10.5, "highest_NQR_line_MHz": 2.85}, "O2": {"Vzz_1e21_V_per_m2": -15.2, "asymmetry": 0.29, "isotope": "17O", "quadrupole_coupling_size_MHz": 9.43, "highest_NQR_line_MHz": 2.78}, "O3": {"Vzz_1e21_V_per_m2": 13.9, "asymmetry": 0.43, "isotope": "17O", "quadrupole_coupling_size_MHz": 8.58, "highest_NQR_line_MHz": 2.49}, "N1": {"Vzz_1e21_V_per_m2": -9.66, "asymmetry": 0.51, "isotope": "14N", "quadrupole_coupling_size_MHz": 4.77, "highest_NQR_line_MHz": 4.19}, "N2": {"Vzz_1e21_V_per_m2": -8.22, "asymmetry": 0.77, "isotope": "14N", "quadrupole_coupling_size_MHz": 4.06, "highest_NQR_line_MHz": 3.83}, "Br1": {"Vzz_1e21_V_per_m2": 74.4, "asymmetry": 0.11, "Vzz_axis": "towards a neighbouring C", "isotope": "79Br", "quadrupole_coupling_size_MHz": 556, "highest_NQR_line_MHz": 278}, "Br2": {"Vzz_1e21_V_per_m2": 73.8, "asymmetry": 0.09, "Vzz_axis": "towards a neighbouring C", "isotope": "79Br", "quadrupole_coupling_size_MHz": 551, "highest_NQR_line_MHz": 276}}}, "structure": {"cell": {"a": 7.132, "b": 8.21, "c": 13.499, "alpha": 96.95, "beta": 102.2, "gamma": 95.25}, "sites": [["C", "2i", 0.0649, 0.27, 0.2124], ["C", "2i", 0.187, 0.2391, 0.9072], ["C", "2i", 0.1845, 0.3329, 0.8283], ["C", "2i", 0.2238, 0.099, 0.5697], ["C", "2i", 0.2409, 0.1851, 0.4896], ["C", "2i", 0.3476, 0.1174, 0.0546], ["C", "2i", 0.3614, 0.2202, 0.9729], ["C", "2i", 0.3604, -0.0126, 0.7256], ["C", "2i", 0.3592, 0.4061, 0.815], ["C", "2i", 0.4165, 0.7597, 0.4423], ["C", "2i", 0.3859, 0.0792, 0.644], ["C", "2i", 0.4286, 0.8475, 0.3609], ["C", "2i", 0.4222, 0.2558, 0.4834], ["C", "2i", 0.4655, 0.6131, 0.1222], ["C", "2i", 0.4648, 0.7054, 0.0425], ["H", "2i", -0.006, 0.6519, 0.7334], ["H", "2i", 0.0401, 0.8755, 0.9173], ["H", "2i", 0.1741, 0.3464, 0.1867], ["H", "2i", 0.0528, 0.1787, 0.9183], ["H", "2i", 0.0494, 0.345, 0.7768], ["H", "2i", 0.0831, 0.0482, 0.5777], ["H", "2i", 0.1355, 0.1743, 0.2507], ["H", "2i", 0.1144, 0.2017, 0.433], ["H", "2i", 0.2147, 0.9351, 0.7271], ["H", "2i", 0.312, 0.9239, 0.2389], ["H", "2i", 0.3308, 0.5577, 0.1352], ["H", "2i", 0.3266, 0.7189, 0.9941], ["H", "2i", 0.3526, 0.8365, 0.8746], ["H", "2i", 0.437, 0.3264, 0.4221], ["O", "2i", 0.0909, 0.8003, 0.8708], ["O", "2i", 0.1936, 0.0392, 0.0582], ["O", "2i", 0.2696, 0.8582, 0.2902], ["N", "2i", 0.4905, 0.0278, 0.2047], ["N", "2i", 0.4889, 0.8869, 0.8724], ["Br", "2i", 0.1715, 0.6542, 0.4473], ["Br", "2i", 0.3551, 0.5308, 0.7053]], "relaxed_in": "r²SCAN+rVV10", "starting_structure": "a measured one from the Crystallography Open Database"}, "ground_state": {"method": "r²SCAN+rVV10", "program": "dft", "energy_above_hull_meV_per_atom": 307, "magnetic_order": "none"}, "notes_on_the_results": {"notes": ["By Löwdin's projections, Br1's p orbital along the axis of Vzz holds 1.20 electrons, and the two across it 1.94 each on average; Br2's p orbital along the axis of Vzz holds 1.20 electrons, and the two across it 1.94 each on average. These counts move charge from anions to cations, so they compare only between sites with like neighbours, and to about 0.03 electron. In our tests such counts followed large changes of a gradient, but not always those of about 10%.", "Where the asymmetry is near 1, Vzz's sign and axis say little.", "The remaining notes are on the crystal's structure and ground state.", "The crystal's relaxation moved far from the starting structure.", "Its volume ends 6% smaller and its cell's b ends 10% shorter than in the measured structure from which it began. The calculation leaves out thermal and zero-point expansion."]}, "run_times": {"this_property": ["r²SCAN+rVV10 single point with electric field gradients (72 atoms, 72 k-points): 83 s on 16 vCPUs (Intel Xeon).", "r²SCAN+rVV10 single point (72 atoms, 72 k-points): 1.9 min on 16 vCPUs (Intel Xeon).", "Together these used 53 vCPU-minutes."]}}